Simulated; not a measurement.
{"formula": "ZnInPS", "space_group": "R3m", "property": "Raman spectrum", "method": {"name": "harmonic modes at Γ, from force constants, Born charges and Raman tensors by perturbation theory in r²SCAN, with Placzek's formula for a powder's areas at 532 nm and 300 K, off resonance", "program": "The DFT code, with our own scripts for the modes, their symmetries and their areas", "known_error": "In our tests on 40 insulators, half of 110 measured Raman lines were met within 1.4%, and nine in ten within 7%; the line of largest area was the one that is measured strongest in 8 of 10 crystals (whose spectra we took from memory), and no efficiency was set against a measured one."}, "notes": ["Strongest means of largest area. Widths aren't calculated, and a narrow line may stand taller.", "Only a few kinds of bond are examined in naming a mode's motion, so it may also stretch others.", "Stability away from Γ wasn't calculated.", "The remaining notes are on the crystal's structure and ground state.", "The gap in r²SCAN is typically 20 to 30% too narrow, by our tests."], "caution": "Some of these results are doubtful; see the notes after them.", "values": {"lines_allowed_by_symmetry": 6, "strongest_line_cm-1": 181, "strongest_line_percent_of_area": 34, "strongest_line_efficiency_1e-9_per_cm_per_sr": 610, "total_efficiency_1e-9_per_cm_per_sr": 1800, "lines": [{"frequency_cm-1": 61, "symmetry": "E", "area_percent_of_strongest": 28, "kinetic_energy_and_motion": "Zn 47%, In 33%"}, {"frequency_cm-1": 181, "symmetry": "A1", "area_percent_of_strongest": 100, "kinetic_energy_and_motion": "Zn 57%, In 39%"}, {"frequency_cm-1": 206, "symmetry": "E", "area_percent_of_strongest": 39, "kinetic_energy_and_motion": "S 73%, Zn 26%; stretches Zn–S"}, {"frequency_cm-1": 275, "symmetry": "A1", "area_percent_of_strongest": 10, "kinetic_energy_and_motion": "S 72%"}, {"frequency_cm-1": 339, "symmetry": "E", "area_percent_of_strongest": 46, "kinetic_energy_and_motion": "P 81%, In 19%"}, {"frequency_cm-1": 345, "symmetry": "A1", "area_percent_of_strongest": 72, "kinetic_energy_and_motion": "P 77%; stretches Zn–P"}], "optical_modes_by_where_symmetry_allows_them": {"Raman and infrared": "3A1 + 3E"}, "mean_electronic_permittivity": 7.3}, "structure": {"cell": {"a": 4.033, "c": 19.538}, "sites": [["Zn", "3a", 0, 0, 0], ["In", "3a", 0, 0, 0.4977], ["P", "3a", 0, 0, 0.1196], ["S", "3a", 0, 0, 0.6279]], "relaxed_in": "r²SCAN", "starting_structure": "a calculated one from the Alexandria database"}, "ground_state": {"method": "r²SCAN", "program": "dft", "energy_above_hull_meV_per_atom": 67, "magnetic_order": "none"}, "notes_on_the_results": {"notes": ["The line at 345 cm⁻¹ is 72% as strong as the strongest, so the calculation's error could make them change places.", "In the vibration at 181 cm⁻¹, with the largest move of an atom taken as 0.1 Å, the first-order changes of length include +0.07 Å for Zn–P (2.34 Å long), −0.03 Å for Zn–S (2.45 Å long), +0.03 Å for In–P (2.49 Å long) and −0.05 Å for In–S (2.54 Å long).", "With a least direct gap of only 1.24 eV in r²SCAN, the Raman strengths are rough, and in our test a gap of 1.2 eV gave ZnO the wrong strongest line. They grow fast as a gap narrows, so any error in the gap shows in them, and a laser of 2.33 eV that is near the real gap, or above it, gives other strengths, by resonance.", "Polar modes are given at their transverse frequencies, with only the Raman area that is scattered within about 15 cm⁻¹ of those. Their longitudinal and oblique waves scatter at other frequencies, up to 366 cm⁻¹, and are left out of the lines, the total and the shares."]}, "run_times": {"this_property": ["r²SCAN DFPT Γ-point phonons, permittivity and Born charges with their ground state (4 atoms, 256 k-points, 864-point k-mesh for the density and further k-points of its own for the field's response): 21 s on 16 vCPUs (AMD EPYC).", "r²SCAN DFPT Raman tensors and χ⁽²⁾ with their ground state (4 atoms, 6×6×6 k-mesh, 12×12×12 k-mesh for the density and further k-points of its own for the field's response): 1.9 min on 16 vCPUs (AMD EPYC).", "Together these used 36 vCPU-minutes."]}}